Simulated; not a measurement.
{"formula": "Ca2Zn2Ga3", "space_group": "C2/m", "property": "optical response and colour of a metal", "method": {"name": "r²SCAN", "program": "dft", "known_error": "In our tests on 21 metals, its reflectance near 633 nm missed the measured one by 4 percentage points in the median, but by 19 to 28 in copper, TiN and AuAl₂, and in an earlier test by 38 in VN."}, "notes": ["The spectrum is that of independent particles, without local fields or spin–orbit coupling. The free electrons' damping isn't calculated, but taken as 0.1 eV. The transitions between bands are smeared by 0.1 eV, and their lifetimes, which would smooth peaks and dips, are left out.", "A reflectance is a flat surface's at normal incidence, and the colour is that of its mirror reflection in daylight. They and ε are means over polarisations. The film is free-standing and has that mean ε, and the sunlight is AM1.5G. The sphere is far smaller than the wavelength, and a value for a range is a mean over photon energy.", "The lowest plasmon is taken as the first energy at which ε₁ rises through zero with an ε₂ under 2, or under 5 if that zero is sharp. The strongest peak of energy loss can lie far higher. Over 8 eV ε₁ often grazes zero, so the plasmon can be many eV wide, and another zero could have counted. Its energy hasn't been tested against measurement."], "structure": {"cell": {"a": 10.908, "b": 4.304, "c": 6.72, "beta": 116.67}, "sites": [["Ca", "4i", 0.3488, 0, 0.2262], ["Zn", "4i", 0.3519, 0, 0.7345], ["Ga", "2a", 0, 0, 0], ["Ga", "4i", 0.0913, 0, 0.4269]], "relaxed_in": "r²SCAN", "starting_structure": "a calculated one from the Alexandria database"}, "values": {"unscreened_plasma_energy_of_free_electrons_eV": 4.77, "least_unscreened_plasma_energy_over_polarisations_eV": 4.2, "polarisation_of_plasmon_and_onset": "in the direction in which the crystal conducts best", "lowest_plasmon_eV": 12.66, "interband_onset_eV": null, "reflectance_percent": {"450 nm": 60, "550 nm": 62, "633 nm": 61, "650 nm": 61}, "permittivity_at_633_nm": {"ε1": -5.3, "ε2": 24}, "interband_ε2": {"0.5 eV": 61, "0.75 eV": 38, "1 eV": 30, "1.25 eV": 24, "1.5 eV": 26, "2 eV": 23, "3 eV": 13, "5 eV": 5.4}, "plasmonic_quality_−ε1/ε2_at_633_nm": 0.22, "colour_CIELAB": {"L*": 83, "a*": -1, "b*": 1, "C*": 2}, "sunlight_absorbed_by_an_opaque_piece_percent": 36, "daylight_through_a_10_nm_film_percent": 20, "width_of_hyperbolic_range_eV": 0.0, "absorption_of_a_small_sphere_in_water_um2_per_um3": {"400 to 700 nm": 14, "700 to 1350 nm": 5.3}, "mean_interband_ε2_from_800_to_2500_nm": 33}, "ground_state": {"method": "r²SCAN", "program": "dft", "energy_above_hull_meV_per_atom": 105, "magnetic_order": "none"}, "notes_on_the_results": {"notes": ["The free electrons' plasma energy is 4.77 eV (5.3 at 57° from c, 4.8 along b and 4.2 at 31° from a). The plasmon is given for light polarised in the direction in which the crystal conducts best. With the transitions between bands, the lowest plasmon lies at 12.66 eV, where that polarisation's ε₁ rises through zero and ε₂, with the free electrons' part, is 0.30.", "For light polarised in the direction in which the crystal conducts best, the ε₂ of the transitions between bands is already over 1 at 0.3 eV, the lowest energy that is looked at, so no onset is given. A clear window, in which it stays under 1 just above the plasmon, is looked for only where the plasmon lies under 5 eV.", "At 633 nm, by axis, ε is −17 + 25i at 49° from c, −0.48 + 22i at 22° from a and 1.5 + 26i along b. Depending on the polarisation, the reflectance runs from 56 to 71%, a contrast of 15 points.", "The absorption of a small sphere of it in water has no strong, clear peak between 0.5 and 5 eV, but rises to 95 μm² per μm³ by 5 eV. The sphere's plasmon needs ε₁ near −3.5 and a small ε₂.", "From 1.17 eV to 2.01 eV, ε₁ is negative for one polarisation and positive for another. But to count as hyperbolic it has to be larger in size than ε₂ in both, and no such range is 0.05 eV wide. Within that stretch it comes nearest at 1.40 eV, where ε is −16 + 34i at 50° from a and 8.7 + 22i at 23° from c."]}, "run_times": {"this_property": ["r²SCAN single point with independent-particle optics (7 atoms, 420 k-points, 94 bands, k·p interpolation between the k-points): 1.9 min on 4 vCPUs (Intel Xeon)."]}}